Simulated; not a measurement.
{"formula": "KTl3U2Te6", "space_group": "C2/m", "property": "refractive index and optical absorption", "method": {"name": "r²SCAN+rVV10 by independent particles, moved to HSE06's gap, without excitons, local fields, phonons or spin–orbit coupling", "program": "dft", "known_error": "We have no test on magnets, and in our tests on 54 other crystals with direct gaps over 1.2 eV, it missed the refractive index measured below the gap by 3% on average."}, "notes": ["Spin–orbit coupling, which is left out, splits a partly filled f shell, and may change the gap and this spectrum markedly.", "The onsets share the error of HSE06's gap. We have no test on such magnets, and in our tests on four magnetic dioxides of actinides HSE06 missed the measured gap by 0.3 eV on average.", "Coordinates of k are in the reciprocal axes of the conventional cell.", "The remaining notes are on the crystal's structure and ground state.", "A partly filled 5f shell has several states in r²SCAN, and a calculation can end in one that is up to 0.1 eV per atom above the lowest, with another gap and another ranking of the magnetic orders.", "The ground state's moments on uranium are the spins alone, without the orbital moments that spin–orbit coupling brings. The real moments on uranium, and their order, may be quite different, or they may vanish.", "r²SCAN+rVV10 can choose the wrong magnetic order, or give one to a crystal that really has none."], "caution": "The crystal's structure or ground state is in some doubt; see the notes after the results.", "structure": {"cell": {"a": 20.582, "b": 4.543, "c": 9.655, "beta": 105.3}, "sites": [["K", "2a", 0, 0, 0], ["Tl", "2c", 0, 0, 0.5], ["Tl", "4i", 0.3444, 0, 0.1691], ["U", "4i", 0.3298, 0, 0.6712], ["Te", "4i", 0.1738, 0, 0.5606], ["Te", "4i", 0.1773, 0, 0.1153], ["Te", "4i", 0.4761, 0, 0.7317]], "relaxed_in": "r²SCAN+rVV10", "starting_structure": "a calculated one from the Alexandria database"}, "values": {"refractive_index_at_long_wavelengths": 3.06, "electronic_permittivity": 9.34, "refractive_index_at_589_nm": 2.98, "refractive_index_at_589_nm_by_polarisation": {"along b": 2.19, "at 9° from c": 3.19, "nearly perpendicular to the bc plane": 3.65}, "birefringence_at_long_wavelengths": 0.405, "birefringence_at_589_nm": 1.456, "abbe_number": null, "onset_of_direct_absorption_at_1_per_μm_eV": 1.24, "onset_above_band_gap_eV": 0.19, "onset_of_direct_absorption_at_10_per_μm_eV": 1.86, "direct_absorption_at_589_nm_per_μm": 20, "efficiency_of_an_ideal_solar_cell_0.5_μm_thick_by_direct_absorption_percent": 27.0}, "ground_state": {"method": "r²SCAN+rVV10", "program": "dft", "energy_above_hull_meV_per_atom": 39, "magnetic_order": "antiferromagnetic"}, "notes_on_the_results": {"notes": ["Every transition is moved up by 0.55 eV, which makes the least direct gap 1.16 eV, as in HSE06. The band gap in HSE06 is 1.05 eV, and without phonons nothing is absorbed between the two.", "The transition across r²SCAN+rVV10's least direct gap, at the zone-boundary point k = (0, 0, 0.5), is weak: its Kane energy 2|p|²/m is 0.03 eV, as a mean over polarisations. That is summed over the 2 transitions within about 0.03 eV of the lowest. The first transition at that point whose mean Kane energy is 1 eV or more lies 2.43 eV higher.", "The polarisations' onsets lie close together: their spread, from where one reaches 1 per μm to where all do, is 0.08 eV.", "Up to 8 eV, the mean ε₂, smoothed by 0.1 eV, has peaks of 5.3 at 2.1 eV and 13 at 5.0 eV.", "Light of 589 nm lies above the direct gap, so the index there is the real part of a complex one, which we haven't tested and which can change fast with the wavelength. The mean index doesn't rise from 656 nm to 486, where it is 3.47 and 3.31, so it has no Abbe number.", "Sunlight (AM1.5G) offers 45.6 mA/cm² above the band gap of 1.05 eV, of which a film 500 nm thick on a mirror, with no reflection at its front, absorbs 38.9 by direct transitions. With only the radiative loss of a perfect absorber with that gap, a film's efficiency would be 27.0%.", "In a magnet one shift for all transitions is crude, and those within an ion's own shell, which colour many such crystals, are missing. With Tl and uranium, spin–orbit coupling could lower the edge by anything from almost nothing to about 1.2 eV, and no value from this spectrum is corrected for that. If p, d or f levels of Tl, uranium and Te form a band edge, spin–orbit coupling mixes them, which can brighten a weak or forbidden transition, though not one that parity forbids. r²SCAN+rVV10 misplaces the f levels of uranium, so the transitions from or to them are unreliable.", "The remaining notes are on the crystal's structure and ground state.", "In r²SCAN+rVV10, a gap as narrow as this crystal's is often half the real one, or less."]}, "run_times": {"this_property": ["HSE06 single point with band energies, 2 runs (12 atoms, 25 k-points, bands at 8 k-points, spin-polarised): 13 to 18 min each on 16 vCPUs (AMD EPYC).", "PBEsol+U single point, 2 runs (12 atoms, 10 k-points, spin-polarised): 13 to 54 s each on 4 vCPUs (AMD EPYC).", "PBEsol+U search for the lowest filling of the orbitals (12 atoms, 10 k-points, spin-polarised, light settings): 61 s on 4 vCPUs (AMD EPYC).", "r²SCAN+rVV10 single point with independent-particle optics, 2 runs (12 atoms, 96 k-points, spin-polarised): 5.7 min (1 k-point for the optics, 45 empty bands) and 20 min (98 empty bands, k·p interpolation between the k-points) on 16 vCPUs (AMD EPYC).", "Together these used 15 vCPU-hours."]}}